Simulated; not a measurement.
{"formula": "V5Ge3", "space_group": "I4/mcm", "property": "a calculation that gave no result", "of": {"calculation": "the vibrations' shifts with pressure"}, "method": {"name": "the vibrations' shifts with pressure, for the crystal as relaxed in r²SCAN", "program": "dft"}, "notes": ["The remaining notes are on the crystal's structure and ground state.", "r²SCAN can give a metal moments that are too large, or that the real one lacks, and can choose the wrong order."], "caution": "The crystal's structure or ground state is in some doubt; see the notes after the results.", "structure": {"cell": {"a": 9.584, "c": 4.824}, "sites": [["V", "4b", 0, 0.5, 0.25], ["V", "16k", 0.0763, 0.228, 0], ["Ge", "4a", 0, 0, 0.25], ["Ge", "8h", 0.165, 0.665, 0]], "relaxed_in": "r²SCAN", "starting_structure": "a calculated one from the Materials Project"}, "ground_state": {"method": "r²SCAN", "program": "dft", "energy_above_hull_meV_per_atom": 0, "magnetic_order": "antiferromagnetic"}, "notes_on_the_results": {"notes": ["The force constants of the relaxed, squeezed and stretched cells couldn't all be had. The electrons changed their state as the atoms were moved, so the forces give no frequencies.", "The remaining notes are on the crystal's structure and ground state.", "Learned potentials relaxed some other structures of this formula and put them higher, and DFT didn't calculate them, so one may still be lower."]}, "run_times": {"this_calculation": ["r²SCAN relaxation in a fixed cell, 5 runs (16 atoms, 384 k-points, spin-polarised): from 22 s (1 step) to 51 s (4 steps) on 16 vCPUs (AMD EPYC), summing to 3.1 min.", "r²SCAN finite-difference Γ-point phonons with their ground state (16 atoms, 384 k-points, spin-polarised): 41 min on 16 vCPUs (AMD EPYC).", "r²SCAN finite-difference Γ-point phonons with their ground state, stopped by an error (16 atoms, 384 k-points, spin-polarised): 24 min on 16 vCPUs (AMD EPYC).", "Together these used 18 vCPU-hours."]}}